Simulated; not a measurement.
{"formula": "Zr2PTe", "space_group": "R3m", "property": "relaxed structure and formation energy", "method": {"name": "r²SCAN", "program": "dft", "known_error": "On compounds other than oxides and halides in our tests, it missed measured formation enthalpies by 0.06 eV per atom and volumes by 1.6% on average. Its competing phases and elements may have used one too. Put on one zero, their energies agreed within 0.13 meV per atom in nine of ten, but about one magnetic run in fifty ended in another state."}, "notes": ["A learned potential took the relaxation's first steps, and DFT finished it. No distortion of lower symmetry was looked for, except any that an order of spins or orbitals brings, so the crystal may be unstable against one.", "The values with spin–orbit coupling rest on a further run, with no atom moved. All the others leave it out.", "The hull is built from a list of measured and predicted phases of these elements, in the same method. Most of those were relaxed by a learned potential and then loosely by DFT, which in a few left the potential's cell as it was.", "In our tests the cohesive energies of 22 transition metals missed by 0.4 eV per atom on average, and a compound carries its elements' errors in proportion.", "The states at the Fermi level are averaged over about 0.1 eV.", "A label such as Zr1 counts that element's sites, in the structure's order."], "caution": "Some of these results are doubtful; see the notes after them.", "values": {"formation_energy_eV_per_atom": -1.298, "energy_above_hull_meV_per_atom": 76, "cohesive_energy_eV_per_atom": 5.56, "band_gap_eV": 0.0, "states_at_fermi_level_per_eV_per_atom": 0.52, "unenhanced_sommerfeld_coefficient_mJ_per_K2_per_mol_of_atoms": 1.23, "density_g_per_cm3": 6.57, "volume_Å3_per_atom": 21.55, "magnetic_order": "none", "formation_energy_with_spin_orbit_eV_per_atom": -1.294, "band_gap_with_spin_orbit_eV": 0.0, "states_at_fermi_level_with_spin_orbit_per_eV_per_atom": 0.52, "dimensions_of_bonding": 3, "is_polar": true, "nearest_neighbours_Å": {"Zr–P": 2.58, "Zr–Te": 2.99}, "neighbours": {"Zr1": "3 P at 2.59 Å, 3 Te at 3.04 Å and 3 Zr at 3.48 Å [ZrP₃Te₃ trigonal prism]", "Zr2": "3 P at 2.58 Å, 3 Te at 2.99 Å and 3 Zr at 3.48 Å [ZrP₃Te₃ octahedron, angles 80 to 96°]", "P": "6 Zr (3 at 2.58 and 3 at 2.59 Å)", "Te": "6 Zr (3 at 2.99 and 3 at 3.04 Å)"}, "lowest_mixture_of_other_formulas": [{"formula": "Zr4PTe4", "space_group": "C2/m", "share_of_atoms": 0.562, "formation_energy_eV_per_atom": -1.223, "structure_is_by_analogy": true}, {"formula": "Zr3P2", "space_group": "Pnma", "share_of_atoms": 0.312, "formation_energy_eV_per_atom": -1.387, "structure_is_by_analogy": true}, {"formula": "ZrP", "space_group": "P6_3/mmc", "share_of_atoms": 0.125, "formation_energy_eV_per_atom": -1.557, "structure_is_from": "the Materials Project"}], "energy_above_that_mixture_meV_per_atom": 18}, "structure": {"cell": {"a": 3.827, "c": 20.384}, "sites": [["Zr", "3a", 0, 0, 0], ["Zr", "3a", 0, 0, 0.2012], ["P", "3a", 0, 0, 0.6002], ["Te", "3a", 0, 0, 0.7691]], "relaxed_in": "r²SCAN", "before_relaxation": {"source": "a calculated one from the Alexandria database", "space_group": "R3m", "cell": {"a": 3.832, "c": 20.441}, "sites": [["Zr", "3a", 0, 0, 0], ["Zr", "3a", 0, 0, 0.2011], ["P", "3a", 0, 0, 0.6002], ["Te", "3a", 0, 0, 0.7687]]}}, "notes_on_the_results": {"notes": ["Through its 3 P and 3 Te, each Zr shares a face with 1 Zr, edges with 9 Zr, and corners with 9 Zr (Zr–P/Te–Zr 137 to 180°).", "The formation energy is relative to ω-Zr (lower in r²SCAN than its usual form), black P (measured enthalpies usually start from red P or else from white P, which lies higher) and trigonal Te.", "The crystal lies 76 meV per atom above another structure of this formula, one built by analogy with a form of Zr₂CS, in space group P6_3/mmc. That structure has a formation energy of −1.374 eV per atom and 21.7 Å³ per atom, and is listed with 8 atoms in its primitive cell. On its own mesh of k-points, that structure's gap is zero in r²SCAN.", "The relaxed crystal is itself among the listed phases, one from Alexandria.", "No lower state came from starting with parallel spins. The first, coarse run had moments, which died in the relaxation."]}, "run_times": {"relaxation_and_ground_state": ["The learned potential PET-MAD, first guess at the structure, which DFT may not use (4 atoms): 13 s on 4 vCPUs (AMD EPYC).", "r²SCAN single point, 4 runs (4 atoms): from 4 s (400 k-points, light settings) to 7 s (400 k-points, spin-polarised, light settings) on 4 vCPUs (AMD EPYC), summing to 22 s.", "r²SCAN relaxation, 3 runs (4 atoms): from 13 s (500 k-points, spin-polarised, 5 steps) to 49 s (2,916 k-points, 6 steps) on 4 vCPUs, summing to 1.8 min.", "r²SCAN single point with band energies (4 atoms, 500 k-points, bands at 300 k-points): 11 s on 4 vCPUs (AMD EPYC).", "r²SCAN single point with density of states (4 atoms, 1,728 k-points): 10 s on 4 vCPUs (AMD EPYC).", "r²SCAN+SOC single point with density of states (4 atoms, 1,728 k-points): 3 s on one H100 GPU.", "Together these used 11 vCPU-minutes and 3 s of an H100."]}}